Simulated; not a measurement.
{"formula": "TaP4S4Cl5", "space_group": "P-1", "property": "effective masses", "method": {"name": "r²SCAN+rVV10 without spin–orbit coupling or phonons, as the bare bands' conductivity masses, averaged over each edge's carriers at 300 K", "program": "The DFT code and BoltzTraP2 26.3.1"}, "notes": ["A carrier's mass is the harmonic mean over directions.", "The distance to the next band is the least at one k-point, among the states within 0.1 eV of the edge.", "A density-of-states mass gives the effective density of states at 300 K, and can lie under the conductivity mass where a band isn't parabolic.", "Spin–orbit coupling on its heavy atoms can change the masses markedly."], "caution": "The crystal's structure or ground state is in some doubt; see the notes after the results.", "values": {"electron_mass_mₑ": 25, "electron_masses_by_direction_mₑ": {"at 16° from a": 17, "at 20° from the normal to the ac plane": 28, "at 20° from c": 38}, "electron_density_of_states_mass_mₑ": 12, "effective_density_of_conduction_states_at_300_K_per_cm3": 1e+21, "conduction_bottom_at": "Γ", "distance_to_the_next_conduction_band_eV": 0.0, "hole_mass_mₑ": 3.2, "hole_masses_by_direction_mₑ": {"at 5° from [110]": 1.9, "at 14° from [1−10]": 2.7, "normal to the ab plane": 47}, "hole_density_of_states_mass_mₑ": 3.0, "effective_density_of_valence_states_at_300_K_per_cm3": 1.3e+20, "valence_top_at": "Γ", "distance_to_the_next_valence_band_eV": 0.01}, "structure": {"cell": {"a": 6.524, "b": 9.055, "c": 13.057, "alpha": 77.88, "beta": 87.64, "gamma": 69.07}, "sites": [["Ta", "2i", 0.1294, 0.259, 0.3359], ["P", "2i", 0.0784, 0.0662, 0.8368], ["P", "2i", 0.1242, 0.6087, 0.0688], ["P", "2i", 0.1222, 0.5615, 0.2533], ["P", "2i", 0.3132, 0.8328, 0.171], ["S", "2i", 0.1383, 0.1647, 0.9618], ["S", "2i", 0.1422, 0.2406, 0.7161], ["S", "2i", 0.379, 0.703, 0.0484], ["S", "2i", 0.3792, 0.626, 0.2944], ["Cl", "2i", 0.1306, 0.6176, 0.5532], ["Cl", "2i", 0.1451, 0.6535, 0.7966], ["Cl", "2i", 0.1295, 0.0015, 0.384], ["Cl", "2i", 0.3914, 0.2097, 0.2062], ["Cl", "2i", 0.4056, 0.2403, 0.4493]], "relaxed_in": "r²SCAN+rVV10", "starting_structure": "a calculated one from the Materials Project"}, "ground_state": {"method": "r²SCAN+rVV10", "program": "dft", "energy_above_hull_meV_per_atom": 7, "magnetic_order": "none"}, "notes_on_the_results": {"notes": ["The remaining notes are on the crystal's structure and ground state.", "In our tests on crystals of molecules, so narrow a gap in r²SCAN+rVV10 was typically 25 to 40% narrower than HSE06's."], "on_the_method": {"known_error": "We have no test on crystals of molecules or on bands as narrow as its electrons' and holes', whose masses depend strongly on the functional, and whose real carriers often hop as small polarons."}}, "run_times": {"this_property": ["r²SCAN+rVV10 single point with band energies, 5 runs (28 atoms, 18 k-points): from 16 s (bands at 50 k-points) to 63 s (bands at 320 k-points) on 16 vCPUs (AMD EPYC), summing to 3.4 min.", "BoltzTraP2, band interpolation and Boltzmann transport (28 atoms, 10 bands, 339 irreducible k-points): 5 s on 4 vCPUs (AMD EPYC).", "Together these used 54 vCPU-minutes."]}}